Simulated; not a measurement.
{"formula": "Ba3Ca3As4P2", "space_group": "P-62m", "property": "large polarons", "method": {"name": "r²SCAN+rVV10, by Fröhlich's model and Feynman's solution of it, from the band masses, the Born charges and the vibrations at Γ, with the response to a field in r²SCAN", "program": "dft", "known_error": "In our tests on six simple semiconductors and halides, the electrons' coupling lay within 20% of the value that follows from measurements in five (listed by Devreese, arXiv:cond-mat/0004497) and was half of it in CuCl (whose measured phonon we took from memory), and holes, edges of d or f bands and compounds of Pb, Bi or Po weren't tested."}, "notes": ["Spin–orbit coupling is left out. Where an edge is made of the levels of As, other than s levels, it can change that carrier's mass severalfold, and the other values change with the mass.", "Masses are in electron masses, at the polar phonons' energy from each band edge, and α is the Fröhlich coupling. The model leaves out short-range forces, which can trap a carrier whatever its α."], "caution": "Some of these results are doubtful; see the notes after them.", "values": {"electron_frohlich_coupling": 0.946, "electron_polaron_binding_meV": 25, "electron_polaron_mass_m_e": 0.44, "hole_frohlich_coupling": 1.09, "hole_polaron_binding_meV": 29, "hole_polaron_mass_m_e": 0.8, "mean_longitudinal_polar_phonon_meV": 26}, "structure": {"cell": {"a": 8.148, "c": 6.315}, "sites": [["Ba", "3f", 0.3578, 0, 0], ["Ca", "3g", 0.6937, 0, 0.5], ["As", "4h", "1/3", "2/3", 0.3065], ["P", "2e", 0, 0, 0.1889]], "relaxed_in": "r²SCAN+rVV10", "starting_structure": "a calculated one from the Open Quantum Materials Database"}, "ground_state": {"method": "r²SCAN+rVV10", "program": "dft", "energy_above_hull_meV_per_atom": 65, "magnetic_order": "none"}, "notes_on_the_results": {"notes": ["ε∞ is 7.41 and ε₀ is 12.9, and 1/ε∞ − 1/ε₀, as a mean over directions, is 0.0575. The longitudinal polar modes that screen most lie between 19 and 30 meV.", "Electrons, at A: the conductivity mass is 0.34, and α uses ⟨√m⟩² = 0.50, over 2 bands. Summed over the polar modes, α is 0.95, and with a mean phonon of 26 meV the length √(ħ/2mω) is 17.0 Å. The polaron is bound by 25.2 meV, and its mass is 0.44. With the band's anisotropy, the coupling is taken to add to the polaron's mass as α = 1.34 would in a round band. By direction and band, the masses run from about 0.13 to 1.6 or more, so one mass stands for them only roughly.", "Holes, at Γ: the conductivity mass is 0.65, and α uses ⟨√m⟩² = 0.67, over 2 bands. Summed over the polar modes, α is 1.09, and with a mean phonon of 26 meV the length √(ħ/2mω) is 14.8 Å. The polaron is bound by 28.8 meV, and its mass is 0.80.", "With so narrow a calculated gap, ε∞ and a light band's mass can be far off, and the polarons' values with them.", "The remaining notes are on the crystal's structure and ground state.", "At its size, the gap in r²SCAN+rVV10 is typically 20 to 40% too narrow, by our tests, and can be under half the real one."]}, "run_times": {"this_property": ["r²SCAN+rVV10 finite-difference Γ-point phonons with their ground state (12 atoms, 80 k-points): 33 s on 16 vCPUs (AMD EPYC).", "r²SCAN DFPT permittivity and Born charges with their ground state (12 atoms, 80 k-points, 288-point k-mesh for the density and further k-points of its own for the field's response): 52 s on 16 vCPUs (AMD EPYC).", "r²SCAN+rVV10 single point with band energies, 2 runs (12 atoms, 80 k-points, bands at 42 k-points): 7 s each on 16 vCPUs (AMD EPYC).", "Together these used 26 vCPU-minutes."]}}